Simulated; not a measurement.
{"series": "Competing phases: rutile TiO₂ with 1 M for Ti and 1 V for Ti in 16 formula units, in the lowest arrangement found, stress-free", "what_changes": "M", "about": "These values are gathered from the members' own records, and the series may have further members that aren't given here. A pair of members is compared in the methods that have both. The methods disagree on it if two put it in opposite orders, each by more than any stated margin, and it's otherwise too close to tell if one is within that margin. Signs are counted likewise. A percentage is null where the mean size is within the margin. Agreement between methods doesn't show that they're right.", "quantities": [{"quantity": "the anatase phase's energy over the rutile one's, in meV per formula unit", "methods_and_checks": ["DFT in VASP at 0 K, in small ordered cells, from structures that the learned potential PET-MAD proposed. Each functional has its own relaxations, but for HSE06, which is on the r²SCAN+rVV10 structures. Of the checks against measurements that bear on such cells, r²SCAN+rVV10 passed none and missed 1, as the members' records say. A doped cell is one arrangement in one shape of cell, either of which can decide the sign of a change. Every method here puts undoped anatase, brookite and α-PbO₂-type TiO₂ below rutile, though all three are measured to lie above it."], "members": [{"member": "Al", "r²SCAN+rVV10": 18.0, "PBEsol": -37.5, "LDA": -11.7, "HSE06": -64.6}, {"member": "Ga", "r²SCAN+rVV10": 20.1, "PBEsol": -37.2, "LDA": -9.8, "HSE06": -65.9}, {"member": "In", "r²SCAN+rVV10": 19.3, "PBEsol": -39.3, "LDA": -9.7, "HSE06": -72.4}, {"member": "La", "note": "The rutile cell is partly rebuilt, since its framework has 2 bonds that the ideal phase lacks. ", "r²SCAN+rVV10": -2.6, "PBEsol": -58.0, "LDA": -30.3, "HSE06": -95.1}, {"member": "Sc", "r²SCAN+rVV10": 7.9, "PBEsol": -49.9, "LDA": -21.6, "HSE06": -79.8}, {"member": "Y", "r²SCAN+rVV10": 8.2, "PBEsol": -50.2, "LDA": -19.5, "HSE06": -84.9}], "agreement": {"margin": 1.5, "all methods": {"on_each_member's_sign": {"agree": 1, "disagree": 5}, "on_each_pair's_order": {"agree": 11, "disagree": 2, "too_close_to_tell": 2}}, "PBEsol against r²SCAN+rVV10": {"on_each_member's_sign": {"agree": 1, "disagree": 5}, "on_each_pair's_order": {"agree": 11, "disagree": 0, "too_close_to_tell": 4}, "mean_difference": -57.2, "mean_absolute_difference_as_percent_of_the_mean_size": 450.7, "mean_absolute_difference_in_changes_between_members_as_percent_of_their_mean_size": 16.0}, "LDA against r²SCAN+rVV10": {"on_each_member's_sign": {"agree": 1, "disagree": 5}, "on_each_pair's_order": {"agree": 12, "disagree": 0, "too_close_to_tell": 3}, "mean_difference": -28.9, "mean_absolute_difference_as_percent_of_the_mean_size": 228.0, "mean_absolute_difference_in_changes_between_members_as_percent_of_their_mean_size": 11.1}, "HSE06 against r²SCAN+rVV10": {"on_each_member's_sign": {"agree": 1, "disagree": 5}, "on_each_pair's_order": {"agree": 11, "disagree": 0, "too_close_to_tell": 4}, "mean_difference": -88.9, "mean_absolute_difference_as_percent_of_the_mean_size": 701.2, "mean_absolute_difference_in_changes_between_members_as_percent_of_their_mean_size": 48.3}}}, {"quantity": "the α-PbO₂-type phase's energy over the rutile one's, in meV per formula unit", "methods_and_checks": ["DFT in VASP at 0 K, in small ordered cells, from structures that the learned potential PET-MAD proposed. Each functional has its own relaxations, but for HSE06, which is on the r²SCAN+rVV10 structures. Of the checks against measurements that bear on such cells, r²SCAN+rVV10 passed none and missed 1, as the members' records say. A doped cell is one arrangement in one shape of cell, either of which can decide the sign of a change. Every method here puts undoped anatase, brookite and α-PbO₂-type TiO₂ below rutile, though all three are measured to lie above it."], "members": [{"member": "Al", "r²SCAN+rVV10": -28.1, "PBEsol": -21.9, "LDA": -30.2, "HSE06": -7.8}, {"member": "Ga", "r²SCAN+rVV10": -29.4, "PBEsol": -22.9, "LDA": -30.9, "HSE06": -9.1}, {"member": "In", "r²SCAN+rVV10": -39.2, "PBEsol": -31.9, "LDA": -40.5, "HSE06": -19.8}, {"member": "La", "note": "The rutile cell is partly rebuilt, since its framework has 2 bonds that the ideal phase lacks. The α-PbO₂-type cell is partly rebuilt, since its framework has 2 bonds that the ideal phase lacks.", "r²SCAN+rVV10": -52.9, "PBEsol": -41.9, "LDA": -52.6, "HSE06": -32.2}, {"member": "Sc", "r²SCAN+rVV10": -30.9, "PBEsol": -24.6, "LDA": -31.4, "HSE06": -12.2}, {"member": "Y", "r²SCAN+rVV10": -44.4, "PBEsol": -35.2, "LDA": -43.8, "HSE06": -23.9}], "agreement": {"margin": 1.5, "all methods": {"on_each_member's_sign": {"agree": 6, "disagree": 0}, "on_each_pair's_order": {"agree": 12, "disagree": 0, "too_close_to_tell": 3}}, "PBEsol against r²SCAN+rVV10": {"on_each_member's_sign": {"agree": 6, "disagree": 0}, "on_each_pair's_order": {"agree": 13, "disagree": 0, "too_close_to_tell": 2}, "mean_difference": 7.75, "mean_absolute_difference_as_percent_of_the_mean_size": 20.7, "mean_absolute_difference_in_changes_between_members_as_percent_of_their_mean_size": 18.9}, "LDA against r²SCAN+rVV10": {"on_each_member's_sign": {"agree": 6, "disagree": 0}, "on_each_pair's_order": {"agree": 12, "disagree": 0, "too_close_to_tell": 3}, "mean_difference": -0.75, "mean_absolute_difference_as_percent_of_the_mean_size": 2.8, "mean_absolute_difference_in_changes_between_members_as_percent_of_their_mean_size": 11.1}, "HSE06 against r²SCAN+rVV10": {"on_each_member's_sign": {"agree": 6, "disagree": 0}, "on_each_pair's_order": {"agree": 13, "disagree": 0, "too_close_to_tell": 2}, "mean_difference": 20.0, "mean_absolute_difference_as_percent_of_the_mean_size": 53.3, "mean_absolute_difference_in_changes_between_members_as_percent_of_their_mean_size": 7.5}}}]}